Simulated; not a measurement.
{"formula": "VCrRh6", "space_group": "P-6m2", "property": "orbital make-up of the electronic states", "method": {"name": "r²SCAN, with Löwdin's projections of the states", "program": "our DFT code", "known_error": "In our tests on 61 crystals, our DFT code and VASP agreed within 0.05 eV on a centre and 1 point on a share nine times in ten, but another choice of orbitals often changes a share by 10 to 60% of itself, and typically moves a centre by 0.1 eV, or by 0.3 for an early metal's d and 0.7 for a metal's p."}, "notes": ["Our DFT code projects the states on free atoms' orbitals, made orthogonal by Löwdin's method, and our own script averages over energy, so counts and shares are approximate.", "A shell's centre is the mean energy of the middle 80% of its filled states, over all its element's atoms, and its marks are the means around their 10% and 90% points. Its count includes its share of the bonds, so a formally empty shell has one too.", "Energies are from the Fermi level, and states are counted down to −12 eV, or −17 for V 3d and Cr 3d. A shell may have gaps between its marks, so its centre is a mean and needn't be a level. Weight in a distant band can pull a mark far out, and the centre too.", "Densities of states are of both spins, and are converged to about 5%, except beside narrow peaks and in dips. Those at the Fermi level are averaged over about 0.1 eV, so beside a steep edge they take in its tail.", "The rest of the states lies in shells that aren't named, such as most elements' outer s, or in no orbital, as between the atoms. Most metals' empty p shells aren't projected on, so their neighbours' counts and shares take in part of that weight.", "The remaining notes are on the crystal's structure and ground state.", "r²SCAN puts the magnetic metals Cr, Fe and Co too low in energy beside many of their compounds, so one that has been made can seem unstable, most of all where that element is among its competing phases.", "r²SCAN can give a metal moments that are too large, or that the real one lacks, and can choose the wrong order."], "structure": {"cell": {"a": 5.387, "c": 4.28}, "sites": [["V", "1a", 0, 0, 0], ["Cr", "1d", "1/3", "2/3", 0.5], ["Rh", "3j", 0.4981, 0.5019, 0], ["Rh", "3k", 0.8338, 0.1662, 0.5]], "relaxed_in": "r²SCAN", "starting_structure": "a calculated one from the Open Quantum Materials Database"}, "values": {"filled_shells": {"V 3d": {"electrons_per_atom": 3.8, "centre_eV": -2.31, "lower_mark_eV": -5.1, "upper_mark_eV": -0.5}, "Cr 3d": {"electrons_per_atom": 4.9, "centre_eV": -2.36, "lower_mark_eV": -5.1, "upper_mark_eV": -0.5}, "Rh 4d": {"electrons_per_atom": 8.2, "centre_eV": -3.24, "lower_mark_eV": -5.4, "upper_mark_eV": -0.9}}, "states_at_the_fermi_level_per_eV_per_atom": 0.78, "mean_states_per_eV_per_atom_in_ranges_from_the_fermi_level": {"−1.5 to 0 eV": 1.07, "−0.3 to 0 eV": 0.76, "0 to 0.3 eV": 0.87, "0 to 1.5 eV": 1.1}, "shares_at_the_fermi_level_percent": {"Rh 4d": 68, "Cr 3d": 16, "V 3d": 9, "the rest": 7}, "states_at_the_fermi_level_per_eV_per_atom_of_its_element": {"V 3d": 0.54, "Cr 3d": 1.02, "Rh 4d": 0.71}}, "ground_state": {"method": "r²SCAN", "program": "our DFT code", "energy_above_hull_meV_per_atom": 12, "magnetic_order": "antiferromagnetic"}, "notes_on_the_results": {"notes": ["Within 1.5 eV of the Fermi level the density of states, per eV and atom and averaged over about 0.1 eV, is highest (1.60) at +0.70 eV. Within 1.5 eV of the Fermi level it is lowest (0.75) at −0.20 eV."]}, "run_times": {"this_property": ["Our DFT code, r²SCAN single point with density of states (16 atoms, 256 k-points, 1,568-point k-mesh for the density of states, spin-polarised): 70 s on 16 vCPUs (AMD EPYC)."]}}